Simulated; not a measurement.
{"series": "Ions by the loss of X from Hf(NMe2)X, in the gas", "what_changes": "the ligand X", "about": "These values are gathered from the members' own records, and the series may have further members that aren't given here. A pair of members is compared in the methods that have both. The methods disagree on it if two put it in opposite orders, each by more than any stated margin, and it's otherwise too close to tell if one is within that margin. Signs are counted likewise. A percentage is null where the mean size is within the margin. Agreement between methods doesn't show that they're right.", "quantities": [{"quantity": "the threshold at 0 K of dissociative attachment, with the electron on what is lost, in eV", "methods_and_checks": ["A threshold is the least energy that an electron has to bring for the parts at rest, with no barrier or resonance calculated, and a negative one means that the step gives out energy. Single points in PySCF, in a triple-zeta basis with diffuse functions (quadruple zeta for CCSD(T)), on ωB97X-D3(BJ) structures, with a shared spin–orbit shift and, unless the value is vertical, zero-point energy. A member may never have been made. Each ion has the lowest form that any start reached. Other isomers weren't searched for, and may lie lower. Thresholds of attachment aren't checked against measurements."], "members": [{"member": "e⁻ + HfCp(NMe2) → Hf(NMe2) + Cp⁻ (X = Cp)", "note": "In ωB97M-V, HfCp(NMe2) is a mixture of spins (⟨S²⟩ is 0.33, against 0.00 for a pure singlet), and no energy is corrected for that.", "ωB97M-V": 2.4, "PBE0-D3(BJ)": 2.43, "r²SCAN-D4": 2.48, "B2GP-PLYP-D3(BJ)": 2.42, "CCSD(T)": 2.36}, {"member": "e⁻ + Hf(MeCp)(NMe2) → Hf(NMe2) + MeCp⁻ (X = MeCp, methylcyclopentadienyl)", "note": "The methods disagree on the spin of Hf(MeCp)(NMe2): the triplet is lower in r²SCAN-D4, by up to 0.02 eV. The relaxed Hf(MeCp)(NMe2) is taken as the singlet in every method. In ωB97M-V, Hf(MeCp)(NMe2) is a mixture of spins (⟨S²⟩ is 0.32, against 0.00 for a pure singlet), and no energy is corrected for that.", "ωB97M-V": 2.53, "PBE0-D3(BJ)": 2.55, "r²SCAN-D4": 2.59, "B2GP-PLYP-D3(BJ)": 2.56}, {"member": "e⁻ + Hf(EtCp)(NMe2) → Hf(NMe2) + EtCp⁻ (X = EtCp, ethylcyclopentadienyl)", "note": "In ωB97M-V, Hf(EtCp)(NMe2) is a mixture of spins (⟨S²⟩ is 0.30, against 0.00 for a pure singlet), and no energy is corrected for that.", "ωB97M-V": 2.49, "PBE0-D3(BJ)": 2.5, "r²SCAN-D4": 2.52, "B2GP-PLYP-D3(BJ)": 2.5}, {"member": "e⁻ + HfH(NMe2) → Hf(NMe2) + H⁻ (X = H)", "ωB97M-V": 2.14, "PBE0-D3(BJ)": 2.27, "r²SCAN-D4": 2.29, "B2GP-PLYP-D3(BJ)": 2.33, "CCSD(T)": 2.23}, {"member": "e⁻ + HfMe(NMe2) → Hf(NMe2) + CH3⁻ (X = Me)", "ωB97M-V": 2.97, "PBE0-D3(BJ)": 3.04, "r²SCAN-D4": 3.08, "B2GP-PLYP-D3(BJ)": 3.07, "CCSD(T)": 3.0}, {"member": "e⁻ + HfEt(NMe2) → Hf(NMe2) + C2H5⁻ (X = Et)", "ωB97M-V": 3.01, "PBE0-D3(BJ)": 3.11, "r²SCAN-D4": 3.13, "B2GP-PLYP-D3(BJ)": 3.15, "CCSD(T)": 3.08}, {"member": "e⁻ + HfF(NMe2) → Hf(NMe2) + F⁻ (X = F)", "ωB97M-V": 3.48, "PBE0-D3(BJ)": 3.47, "r²SCAN-D4": 3.44, "B2GP-PLYP-D3(BJ)": 3.51, "CCSD(T)": 3.57}, {"member": "e⁻ + HfCl(NMe2) → Hf(NMe2) + Cl⁻ (X = Cl)", "ωB97M-V": 1.65, "PBE0-D3(BJ)": 1.65, "r²SCAN-D4": 1.77, "B2GP-PLYP-D3(BJ)": 1.78, "CCSD(T)": 1.75}, {"member": "e⁻ + HfBr(NMe2) → Hf(NMe2) + Br⁻ (X = Br)", "ωB97M-V": 1.23, "PBE0-D3(BJ)": 1.29, "r²SCAN-D4": 1.34, "B2GP-PLYP-D3(BJ)": 1.41, "CCSD(T)": 1.31}, {"member": "e⁻ + HfI(NMe2) → Hf(NMe2) + I⁻ (X = I)", "ωB97M-V": 0.65, "PBE0-D3(BJ)": 0.75, "r²SCAN-D4": 0.79, "B2GP-PLYP-D3(BJ)": 0.93, "CCSD(T)": 0.75}, {"member": "e⁻ + Hf(NH2)(NMe2) → Hf(NMe2) + NH2⁻ (X = NH2, amido)", "ωB97M-V": 3.74, "PBE0-D3(BJ)": 3.79, "r²SCAN-D4": 3.64, "B2GP-PLYP-D3(BJ)": 3.82, "CCSD(T)": 3.75}, {"member": "e⁻ + Hf(NMe2)2 → Hf(NMe2) + NMe2⁻ (X = NMe2, dimethylamido)", "ωB97M-V": 3.42, "PBE0-D3(BJ)": 3.42, "r²SCAN-D4": 3.29, "B2GP-PLYP-D3(BJ)": 3.55, "CCSD(T)": 3.55}, {"member": "e⁻ + Hf(NMe2)(OH) → Hf(NMe2) + OH⁻ (X = OH, hydroxo)", "ωB97M-V": 3.91, "PBE0-D3(BJ)": 3.9, "r²SCAN-D4": 3.8, "B2GP-PLYP-D3(BJ)": 3.95, "CCSD(T)": 3.92}, {"member": "e⁻ + Hf(NMe2)(OMe) → Hf(NMe2) + OCH3⁻ (X = OMe, methoxo)", "ωB97M-V": 3.63, "PBE0-D3(BJ)": 3.58, "r²SCAN-D4": 3.47, "B2GP-PLYP-D3(BJ)": 3.76, "CCSD(T)": 3.74}, {"member": "e⁻ + Hf(NMe2)(OEt) → Hf(NMe2) + OEt⁻ (X = OEt, ethoxo)", "ωB97M-V": 3.53, "PBE0-D3(BJ)": 3.49, "r²SCAN-D4": 3.36, "B2GP-PLYP-D3(BJ)": 3.66, "CCSD(T)": 3.63}], "agreement": {"margin": 0.05, "all methods": {"on_each_member's_sign": {"agree": 15, "disagree": 0}, "on_each_pair's_order": {"agree": 98, "disagree": 1, "too_close_to_tell": 6}}, "PBE0-D3(BJ) against ωB97M-V": {"on_each_member's_sign": {"agree": 15, "disagree": 0}, "on_each_pair's_order": {"agree": 101, "disagree": 0, "too_close_to_tell": 4}, "mean_difference": 0.0307, "mean_absolute_difference_as_percent_of_the_mean_size": 1.7, "mean_absolute_difference_in_changes_between_members_as_percent_of_their_mean_size": 5.5}, "r²SCAN-D4 against ωB97M-V": {"on_each_member's_sign": {"agree": 15, "disagree": 0}, "on_each_pair's_order": {"agree": 100, "disagree": 0, "too_close_to_tell": 5}, "mean_difference": 0.014, "mean_absolute_difference_as_percent_of_the_mean_size": 4.0, "mean_absolute_difference_in_changes_between_members_as_percent_of_their_mean_size": 12.2}, "B2GP-PLYP-D3(BJ) against ωB97M-V": {"on_each_member's_sign": {"agree": 15, "disagree": 0}, "on_each_pair's_order": {"agree": 101, "disagree": 0, "too_close_to_tell": 4}, "mean_difference": 0.108, "mean_absolute_difference_as_percent_of_the_mean_size": 4.0, "mean_absolute_difference_in_changes_between_members_as_percent_of_their_mean_size": 7.6}, "CCSD(T) against ωB97M-V": {"on_each_member's_sign": {"agree": 13, "disagree": 0}, "on_each_pair's_order": {"agree": 74, "disagree": 0, "too_close_to_tell": 4}, "mean_difference": 0.0677, "mean_absolute_difference_as_percent_of_the_mean_size": 2.7, "mean_absolute_difference_in_changes_between_members_as_percent_of_their_mean_size": 4.6}}}, {"quantity": "the threshold at 0 K of dissociative ionisation, in eV", "methods_and_checks": ["A threshold is the least energy that an electron has to bring for the parts at rest, with no barrier or resonance calculated, and a negative one means that the step gives out energy. Single points in PySCF, in a triple-zeta basis with diffuse functions (quadruple zeta for CCSD(T)), on ωB97X-D3(BJ) structures, with a shared spin–orbit shift and, unless the value is vertical, zero-point energy. A member may never have been made. Each ion has the lowest form that any start reached. Other isomers weren't searched for, and may lie lower. The check that follows covers only the members that are marked as within it. On 16 measured thresholds of dissociative ionisation (of halomethanes, three hydrides and three carbonyls), ωB97M-V is off by a mean of 0.25 eV (2.1%), which passes the limit of 3% that was set beforehand, as do its trends."], "members": [{"member": "e⁻ + HfCp(NMe2) → Hf(NMe2)⁺ + Cp + 2 e⁻ (X = Cp)", "note": "In ωB97M-V, HfCp(NMe2) is a mixture of spins (⟨S²⟩ is 0.33, against 0.00 for a pure singlet), and no energy is corrected for that. In the reference determinant of CCSD(T), Hf(NMe2)⁺ is a mixture of spins (⟨S²⟩ is 0.42, against 0.00 for a pure singlet), which makes CCSD(T) less sure.", "ωB97M-V": 10.08, "PBE0-D3(BJ)": 10.06, "r²SCAN-D4": 10.05, "B2GP-PLYP-D3(BJ)": 10.05, "CCSD(T)": 10.1}, {"member": "e⁻ + Hf(MeCp)(NMe2) → Hf(NMe2)⁺ + MeCp + 2 e⁻ (X = MeCp, methylcyclopentadienyl)", "note": "The methods disagree on the spin of Hf(MeCp)(NMe2): the triplet is lower in r²SCAN-D4, by up to 0.02 eV. The relaxed Hf(MeCp)(NMe2) is taken as the singlet in every method. In ωB97M-V, Hf(MeCp)(NMe2) is a mixture of spins (⟨S²⟩ is 0.32, against 0.00 for a pure singlet), and no energy is corrected for that.", "ωB97M-V": 10.03, "PBE0-D3(BJ)": 10.0, "r²SCAN-D4": 9.97, "B2GP-PLYP-D3(BJ)": 10.02}, {"member": "e⁻ + Hf(EtCp)(NMe2) → Hf(NMe2)⁺ + EtCp + 2 e⁻ (X = EtCp, ethylcyclopentadienyl)", "note": "In ωB97M-V, Hf(EtCp)(NMe2) is a mixture of spins (⟨S²⟩ is 0.30, against 0.00 for a pure singlet), and no energy is corrected for that.", "ωB97M-V": 10.05, "PBE0-D3(BJ)": 10.02, "r²SCAN-D4": 9.98, "B2GP-PLYP-D3(BJ)": 10.04}, {"member": "e⁻ + HfH(NMe2) → Hf(NMe2)⁺ + H + 2 e⁻ (X = H)", "note": "In the reference determinant of CCSD(T), Hf(NMe2)⁺ is a mixture of spins (⟨S²⟩ is 0.42, against 0.00 for a pure singlet), which makes CCSD(T) less sure.", "ωB97M-V": 8.8, "PBE0-D3(BJ)": 8.75, "r²SCAN-D4": 8.84, "B2GP-PLYP-D3(BJ)": 8.64, "CCSD(T)": 8.88}, {"member": "e⁻ + HfMe(NMe2) → Hf(NMe2)⁺ + CH3 + 2 e⁻ (X = Me)", "note": "In the reference determinant of CCSD(T), Hf(NMe2)⁺ is a mixture of spins (⟨S²⟩ is 0.42, against 0.00 for a pure singlet), which makes CCSD(T) less sure.", "ωB97M-V": 8.92, "PBE0-D3(BJ)": 8.87, "r²SCAN-D4": 8.83, "B2GP-PLYP-D3(BJ)": 8.82, "CCSD(T)": 8.98}, {"member": "e⁻ + HfEt(NMe2) → Hf(NMe2)⁺ + C2H5 + 2 e⁻ (X = Et)", "note": "In the reference determinant of CCSD(T), Hf(NMe2)⁺ is a mixture of spins (⟨S²⟩ is 0.42, against 0.00 for a pure singlet), which makes CCSD(T) less sure.", "ωB97M-V": 8.67, "PBE0-D3(BJ)": 8.62, "r²SCAN-D4": 8.57, "B2GP-PLYP-D3(BJ)": 8.62, "CCSD(T)": 8.78}, {"member": "e⁻ + HfF(NMe2) → Hf(NMe2)⁺ + F + 2 e⁻ (X = F)", "note": "In the reference determinant of CCSD(T), Hf(NMe2)⁺ is a mixture of spins (⟨S²⟩ is 0.42, against 0.00 for a pure singlet), which makes CCSD(T) less sure.", "ωB97M-V": 12.71, "PBE0-D3(BJ)": 12.59, "r²SCAN-D4": 12.61, "B2GP-PLYP-D3(BJ)": 12.67, "CCSD(T)": 12.84}, {"member": "e⁻ + HfCl(NMe2) → Hf(NMe2)⁺ + Cl + 2 e⁻ (X = Cl)", "note": "In the reference determinant of CCSD(T), Hf(NMe2)⁺ is a mixture of spins (⟨S²⟩ is 0.42, against 0.00 for a pure singlet), which makes CCSD(T) less sure.", "ωB97M-V": 11.13, "PBE0-D3(BJ)": 11.07, "r²SCAN-D4": 11.22, "B2GP-PLYP-D3(BJ)": 11.1, "CCSD(T)": 11.2}, {"member": "e⁻ + HfBr(NMe2) → Hf(NMe2)⁺ + Br + 2 e⁻ (X = Br)", "note": "In the reference determinant of CCSD(T), Hf(NMe2)⁺ is a mixture of spins (⟨S²⟩ is 0.42, against 0.00 for a pure singlet), which makes CCSD(T) less sure.", "ωB97M-V": 10.35, "PBE0-D3(BJ)": 10.45, "r²SCAN-D4": 10.55, "B2GP-PLYP-D3(BJ)": 10.44, "CCSD(T)": 10.5}, {"member": "e⁻ + HfI(NMe2) → Hf(NMe2)⁺ + I + 2 e⁻ (X = I)", "note": "In the reference determinant of CCSD(T), Hf(NMe2)⁺ is a mixture of spins (⟨S²⟩ is 0.42, against 0.00 for a pure singlet), which makes CCSD(T) less sure.", "ωB97M-V": 9.47, "PBE0-D3(BJ)": 9.62, "r²SCAN-D4": 9.67, "B2GP-PLYP-D3(BJ)": 9.65, "CCSD(T)": 9.61}, {"member": "e⁻ + Hf(NH2)(NMe2) → Hf(NMe2)⁺ + NH2 + 2 e⁻ (X = NH2, amido)", "note": "In the reference determinant of CCSD(T), Hf(NMe2)⁺ is a mixture of spins (⟨S²⟩ is 0.42, against 0.00 for a pure singlet), which makes CCSD(T) less sure.", "ωB97M-V": 10.31, "PBE0-D3(BJ)": 10.23, "r²SCAN-D4": 10.05, "B2GP-PLYP-D3(BJ)": 10.26, "CCSD(T)": 10.4}, {"member": "e⁻ + Hf(NMe2)2 → Hf(NMe2)⁺ + NMe2 + 2 e⁻ (X = NMe2, dimethylamido)", "note": "In the reference determinant of CCSD(T), Hf(NMe2)⁺ is a mixture of spins (⟨S²⟩ is 0.42, against 0.00 for a pure singlet), which makes CCSD(T) less sure.", "ωB97M-V": 9.78, "PBE0-D3(BJ)": 9.71, "r²SCAN-D4": 9.57, "B2GP-PLYP-D3(BJ)": 9.82, "CCSD(T)": 9.99}, {"member": "e⁻ + Hf(NMe2)(OH) → Hf(NMe2)⁺ + OH + 2 e⁻ (X = OH, hydroxo)", "note": "In the reference determinant of CCSD(T), Hf(NMe2)⁺ is a mixture of spins (⟨S²⟩ is 0.42, against 0.00 for a pure singlet), which makes CCSD(T) less sure.", "ωB97M-V": 11.51, "PBE0-D3(BJ)": 11.38, "r²SCAN-D4": 11.29, "B2GP-PLYP-D3(BJ)": 11.49, "CCSD(T)": 11.63}, {"member": "e⁻ + Hf(NMe2)(OMe) → Hf(NMe2)⁺ + OCH3 + 2 e⁻ (X = OMe, methoxo)", "note": "In the reference determinant of CCSD(T), Hf(NMe2)⁺ is a mixture of spins (⟨S²⟩ is 0.42, against 0.00 for a pure singlet), which makes CCSD(T) less sure.", "ωB97M-V": 10.99, "PBE0-D3(BJ)": 10.86, "r²SCAN-D4": 10.73, "B2GP-PLYP-D3(BJ)": 11.06, "CCSD(T)": 11.21}, {"member": "e⁻ + Hf(NMe2)(OEt) → Hf(NMe2)⁺ + OEt + 2 e⁻ (X = OEt, ethoxo)", "note": "In the reference determinant of CCSD(T), Hf(NMe2)⁺ is a mixture of spins (⟨S²⟩ is 0.42, against 0.00 for a pure singlet), which makes CCSD(T) less sure. OEt keeps 1 imaginary mode, of up to 64i cm⁻¹, which pushing the atoms that way didn't remove.", "ωB97M-V": 10.97, "PBE0-D3(BJ)": 10.85, "r²SCAN-D4": 10.73, "B2GP-PLYP-D3(BJ)": 11.07, "CCSD(T)": 11.22}], "agreement": {"margin": 0.05, "all methods": {"on_each_member's_sign": {"agree": 15, "disagree": 0}, "on_each_pair's_order": {"agree": 94, "disagree": 1, "too_close_to_tell": 10}}, "PBE0-D3(BJ) against ωB97M-V": {"on_each_member's_sign": {"agree": 15, "disagree": 0}, "on_each_pair's_order": {"agree": 100, "disagree": 0, "too_close_to_tell": 5}, "mean_difference": -0.046, "mean_absolute_difference_as_percent_of_the_mean_size": 0.8, "mean_absolute_difference_in_changes_between_members_as_percent_of_their_mean_size": 6.7}, "r²SCAN-D4 against ωB97M-V": {"on_each_member's_sign": {"agree": 15, "disagree": 0}, "on_each_pair's_order": {"agree": 97, "disagree": 1, "too_close_to_tell": 7}, "mean_difference": -0.074, "mean_absolute_difference_as_percent_of_the_mean_size": 1.4, "mean_absolute_difference_in_changes_between_members_as_percent_of_their_mean_size": 14.1}, "B2GP-PLYP-D3(BJ) against ωB97M-V": {"on_each_member's_sign": {"agree": 15, "disagree": 0}, "on_each_pair's_order": {"agree": 97, "disagree": 0, "too_close_to_tell": 8}, "mean_difference": -0.00133, "mean_absolute_difference_as_percent_of_the_mean_size": 0.6, "mean_absolute_difference_in_changes_between_members_as_percent_of_their_mean_size": 7.7}, "CCSD(T) against ωB97M-V": {"on_each_member's_sign": {"agree": 13, "disagree": 0}, "on_each_pair's_order": {"agree": 74, "disagree": 0, "too_close_to_tell": 4}, "mean_difference": 0.127, "mean_absolute_difference_as_percent_of_the_mean_size": 1.2, "mean_absolute_difference_in_changes_between_members_as_percent_of_their_mean_size": 5.7}}}]}